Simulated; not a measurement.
{"formula": "Li5TcO5", "space_group": "C2/m", "property": "orbital make-up of the electronic states", "method": {"name": "r²SCAN, with Löwdin's projections of the states", "program": "our DFT code", "known_error": "In our tests on 61 crystals, our DFT code and VASP agreed within 0.05 eV on a centre and 1 point on a share nine times in ten, but another choice of orbitals often changes a share by 10 to 60% of itself, and typically moves a centre by 0.1 eV, or by 0.3 for an early metal's d and 0.7 for a metal's p."}, "notes": ["Our DFT code projects the states on free atoms' orbitals, made orthogonal by Löwdin's method, and our own script averages over energy, so counts and shares are approximate.", "A shell's centre is the mean energy of the middle 80% of its filled states, over all its element's atoms, and its marks are the means around their 10% and 90% points. Its count includes its share of the bonds, so a formally empty shell has one too.", "What a shell has below the lowest energy that is counted, as in the 2s bands of N, O and F, is left out, so its count can be short.", "Energies are from the valence-band top, and states are counted down to −12 eV. A shell may have gaps between its marks, so its centre is a mean and needn't be a level. Weight in a distant band can pull a mark far out, and the centre too.", "The shares of the highest filled and the lowest empty state are means over any states that are degenerate with them. Those within 0.3 eV can differ, since a flatter band nearby can outweigh that state.", "The rest of the states lies in shells that aren't named, such as most elements' outer s, or in no orbital, as between the atoms. Most metals' empty p shells aren't projected on, so their neighbours' counts and shares take in part of that weight.", "The remaining notes are on the crystal's structure and ground state.", "r²SCAN can choose the wrong magnetic order, or give one to a crystal that really has none."], "caution": "The crystal's structure or ground state is in some doubt; see the notes after the results.", "structure": {"cell": {"a": 9.515, "b": 3.958, "c": 5.7, "beta": 108.63}, "sites": [["Li", "2a", 0, 0, 0], ["Li", "4i", 0.2944, 0, 0.1618], ["Li", "4i", 0.3129, 0, 0.6367], ["Tc", "2c", 0, 0, 0.5], ["O", "2d", 0, 0.5, 0.5], ["O", "4i", 0.1465, 0, 0.3269], ["O", "4i", 0.1557, 0, 0.8178]], "relaxed_in": "r²SCAN", "starting_structure": "a calculated one from the Alexandria database"}, "values": {"filled_shells": {"Tc 4d": {"electrons_per_atom": 4.6, "centre_eV": -4.57, "lower_mark_eV": -6.5, "upper_mark_eV": -0.2}, "O 2p": {"electrons_per_atom": 5.2, "centre_eV": -3.62, "lower_mark_eV": -6.0, "upper_mark_eV": -1.9}}, "shares_within_0.3_eV_of_the_valence_band_top_percent": {"Tc 4d": 54, "O 2p": 42, "the rest": 4}, "shares_within_0.3_eV_of_the_conduction_band_bottom_percent": {"Tc 4d": 58, "O 2p": 37, "the rest": 5}, "shares_of_the_highest_filled_state_percent": {"Tc 4d": 50, "O 2p": 48, "the rest": 2}, "shares_of_the_lowest_empty_state_percent": {"Tc 4d": 59, "O 2p": 30, "the rest": 11}}, "ground_state": {"method": "r²SCAN", "program": "our DFT code", "energy_above_hull_meV_per_atom": 13, "magnetic_order": "antiferromagnetic"}, "notes_on_the_results": {"notes": ["The remaining notes are on the crystal's structure and ground state.", "Against the structure on which the magnetic orders were first compared, the lowest one's relaxation strains the crystal by up to 2.2% and shifts atoms by up to 0.07 Å.", "Without a U, the gap in r²SCAN of a compound with moments on an open d shell can be several times too narrow."]}, "run_times": {"this_property": ["Our DFT code, r²SCAN single point with density of states (22 atoms, 150 k-points, 1,080-point k-mesh for the density of states, spin-polarised): 56 s on 16 vCPUs (Intel Xeon)."]}}